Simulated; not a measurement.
{"formula": "La3CoWO6S3", "space_group": "P6_3/m", "property": "point defect", "of": {"defect": "N on O's site"}, "method": {"name": "r²SCAN supercell at one k-point, searched from several starting structures in PBEsol, relaxed in VASP, given its energies by single points in our DFT code, corrected for its size, and set against HSE06's band edges", "program": "VASP 6.6.1 for the supercells' structures, with our DFT code for their energies, our DFT code for the band edges and the permittivity, and pydefect 0.10.1 for the correction", "known_error": "Twenty-four acceptors' levels were 0.26 eV from measured ones on average, and mostly too deep, and localised holes were up to 0.8 eV too deep; formation energies were 0.5 eV off for Schottky and Frenkel pairs, nearly all in halides, and a like calculation of neutral oxygen vacancies was 0.8 eV off. All those tests but the oxygen vacancies' had VASP's energies for the supercells, and not our DFT code's. The cells weren't relaxed again in our DFT code, which would usually change the energies only slightly. A capture's relaxation and emission peak are more sensitive to that."}, "notes": ["Charges from +1 to −1 were calculated, in a supercell of 84 atoms whose images lie 10.9 Å apart. There, at one mean-value k-point, away from Γ, VASP relaxed nine defect structures with PBEsol, and then, with r²SCAN, the best at each charge that the defect held. A relaxation stops, often at its first step in the second functional, once it is predicted to gain under 4 meV more in the first or 8 meV in the second, and that gain is counted. One that runs out of steps may have up to 50 meV left. The size correction (after Kumagai and Oba) uses a static permittivity of 22 to 25 by axis.", "N₂ and O₂ are taken as no richer than at 1000 K and 1 bar, and all else is at 0 K.", "Only the nearest neighbours are listed, so longer bonds may be left out. The host's Co may turn high-spin beside a defect, which wasn't sought, so lower states may have been missed. HSE06 may make the gap of a non-magnetic compound of Co far too wide, as it does pyrite's by over 1 eV, so levels may lie nearer one edge or both than is given. The edges' error also passes into the formation energies of charged states, and of those with a shallow or localised carrier.", "The remaining notes are on the crystal's structure and ground state.", "The gap in r²SCAN is typically 20 to 30% too narrow, by our tests."], "values": {"host_band_gap_eV": 1.98, "stable_charges": [0, -1], "further_charges_may_be_stable": true, "transition_levels": [{"charges": "0/-1", "above_valence_band_eV": 0.49, "below_conduction_band_eV": 1.49, "kind": "hole localised at the defect"}], "formation_energy_with_fermi_level_at_valence_band_top_eV": {"+1": null, "0": 2.21, "-1": 2.7}, "formation_energy_with_fermi_level_in_mid_gap_eV": 1.71, "growth_for_these_energies": {"favours_the_defect": "most", "chemical_potentials_from_elements_at_0_K_eV": {"N": -1.03, "O": -3.16}, "in_equilibrium_with": ["elemental Co", "N₂ gas at 1000 K and 1 bar", "solid WS₂ from the Materials Project", "solid La₂O₂S from the Materials Project", "solid La₂W₂O₉ (structure by analogy)"]}, "unpaired_electrons": {"0": 1, "-1": 0}, "capture_of_a_carrier": {"charge_before": 0, "captures": "electron", "zero_phonon_line_eV": 1.49, "relaxation_energy_eV": 0.39, "mean_phonon_energy_meV": 35, "huang_rhys_factor": 10.9, "classical_barrier_to_nonradiative_capture_eV": 0.78, "emission_peak_if_radiative_eV": 1.1, "emission_width_at_300_K_eV": 0.36}}, "structure": {"cell": {"a": 9.385, "c": 5.539}, "sites": [["La", "6h", 0.4055, 0.09, 0.25], ["Co", "2b", 0, 0, 0], ["W", "2c", "1/3", "2/3", 0.25], ["O", "12i", 0.1626, 0.5265, 0.0259], ["S", "6h", 0.0441, 0.8318, 0.25]], "relaxed_in": "r²SCAN", "starting_structure": "a calculated one from the Alexandria database"}, "ground_state": {"method": "r²SCAN", "program": "our DFT code", "energy_above_hull_meV_per_atom": 0, "magnetic_order": "none"}, "notes_on_the_results": {"notes": ["Aligned by the mean electrostatic potential, HSE06's valence-band top lies 0.27 eV below r²SCAN's, and its conduction-band bottom 0.44 eV above r²SCAN's, whose gap is 1.26 eV with the supercell's settings. These values leave out spin–orbit coupling, which hardly changes the ground state's gap. Unless it is said below, a deep level stays put while those edges move, so its depth changes by that edge's shift.", "The formation energies and levels are from single points in our DFT code with r²SCAN, at the same k-point, on the structures that VASP relaxed: the perfect cell's and the defect's at charges of +1 and −1, and also as the trapped hole distorts it. The elements' energies are our DFT code's too, as the chemical potentials are. The structures, the spins, the orbitals that decide which states count and the relaxation that follows a capture are VASP's. So are r²SCAN's own gap and band edges above, and the energy by which the perfect crystal traps a carrier, which therefore compares only roughly with the energies here.", "At the level (0/−1) the hole is localised on a pair of Co that were 2.77 Å apart. Its energy is taken from the orbital that it empties, in the distorted cell with that orbital filled, since r²SCAN would spread it out, and moves with the valence-band top from r²SCAN to HSE06. It isn't known whether the defect can turn positive, since no starting structure put a second hole into the first one's distortion.", "At a charge of −1, it has 1 W at 1.84 Å and 3 La at 2.46 to 2.65 Å, where O had 1 W at 1.93 Å and 3 La at 2.45 to 2.70 Å. At a charge of 0 the defect has the localised hole. It is shared by two Co, which close from 2.77 to 2.58 Å and hold 35% of its orbital each.", "At a charge of +1 it or the atoms near it can rearrange, but the best such structure that was found didn't come out stable: it has 1 O at 1.52 Å, 1 W at 1.87 Å and 1 La at 2.54 Å, where O had 1 W at 1.93 Å and 3 La at 2.45 to 2.70 Å (of which 2 La are now 2.74 to 3.28 Å away), and lies 0.6 Å off the site.", "At a charge of 0 the defect can capture an electron from the conduction-band bottom, which frees 1.49 eV. The atoms then move, by 1.9 amu^½ Å in mass-weighted distance, and give 0.39 eV to phonons, so the emission peaks at 1.10 eV. Of that relaxation, 0.16 eV is the correction for the cell's size, mostly for the ions' polarisation beyond it. The motion and its forces are only those within the cell. By the forces that set off that motion, the phonons' mean energy is 35 meV, and so the Huang–Rhys factor is 11. That makes the band 0.28 eV wide at half its height in the cold, and 0.36 eV at 300 K. The two states' parabolas cross 0.78 eV up, which is the classical barrier to capture without light. Any error in HSE06's gap passes into these energies. Stiff modes rule the phonons' mean energy, so the Huang–Rhys factor is a lower bound. In our tests in GaN, this method's emission peaks were 0.15 to 0.9 eV too low.", "By this method a hole also traps itself in the perfect crystal, by 0.32 eV, so no more than the rest of its depth binds it to the defect.", "With two or more holes, this defect may have a lower structure than the search found, since the atoms around it can then bond or move in more ways than were tried. So the values that this is likeliest to change aren't given, and the others are for the structures that were found."]}, "run_times": {"this_property": ["Our DFT code, HSE06 single point with band energies (28 atoms, 45 k-points, bands at 3 k-points): 6.4 min on 16 vCPUs (AMD EPYC).", "Our DFT code, r²SCAN single point with band energies (28 atoms, 54 k-points, bands at 4 k-points): 25 s on 4 vCPUs (AMD EPYC).", "Our DFT code, r²SCAN DFPT Γ-point phonons, permittivity and Born charges with their ground state (28 atoms, 96 k-points, further k-points of its own for the field's response): 2.5 min on 16 vCPUs (AMD EPYC).", "pydefect, finite-size charge corrections, 17 runs: 2 to 4 s each on 4 vCPUs, summing to 44 s.", "Our DFT code, r²SCAN single point, 4 runs (84 atoms, 1 k-point): from 30 s (charged cell) to 43 s on 4 vCPUs (Intel Xeon), summing to 2.5 min.", "Our DFT code, r²SCAN single point with band energies (28 atoms, 54 k-points, bands at 13 k-points): 1.8 min on 4 vCPUs (Intel Xeon).", "Its runs, timed or not, include those on the perfect crystal, and any on an element, but not those behind its hull of competing phases."]}}